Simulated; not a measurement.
{"formula": "Fe2GaO4", "space_group": "C2/c", "property": "Bader charges", "method": {"name": "r²SCAN+U (U = 2.5 eV on Fe), with Bader's analysis of the density", "program": "our DFT code", "known_error": "In our tests on over 100 crystals, our DFT code's and VASP's mean charges of an element differed by 0.01 e in the median, and by about 0.3 e at most, in perchlorates, where our DFT code's match a calculation with all the electrons."}, "notes": ["Sites are numbered by element in the order of the structure's list, and are given only where an element's atoms differ by 0.05 e or more.", "A Bader charge is not an oxidation state: in a salt it's usually smaller, and in an alloy it also counts how the atoms share the space.", "Our own script averages the atoms' charges, and gives any maximum of the density on a bond between two like atoms of a non-metal or metalloid to those atoms.", "The remaining notes are on the crystal's structure and ground state.", "In our tests on oxides, the gap in r²SCAN with a U missed measured ones by 0.5 eV on average, and was about as often too wide as too narrow.", "r²SCAN+U can choose the wrong magnetic order, or give one to a crystal that really has none.", "With a U, an order of the d orbitals can distort a crystal far more than it really does."], "values": {"mean_charges_e": {"Fe": 1.71, "Ga": 1.93, "O": -1.34}, "charges_of_unlike_sites_e": {"Fe1": 1.51, "Fe2": 1.91}, "mean_basin_volumes_Å3": {"Fe": 8.1, "Ga": 8.9, "O": 12.3}}, "structure": {"cell": {"a": 8.363, "b": 8.454, "c": 5.87, "beta": 134.17}, "sites": [["Fe", "4a", 0, 0, 0], ["Fe", "4c", 0.25, 0.25, 0], ["Ga", "4e", 0, 0.3821, 0.25], ["O", "8f", 0.0007, 0.2532, 0.5115], ["O", "8f", 0.2478, 0.0099, 0.0019]], "relaxed_in": "r²SCAN+U (U = 2.5 eV on Fe)", "starting_structure": "a calculated one from the Open Quantum Materials Database"}, "ground_state": {"method": "r²SCAN+U", "program": "our DFT code", "energy_above_hull_meV_per_atom": 15, "magnetic_order": "antiferromagnetic"}, "notes_on_the_results": {"notes": ["The remaining notes are on the crystal's structure and ground state.", "The crystal's structure is within 0.1 Å of space group Imma.", "The crystal's relaxation began in space group Fd-3m with 14 atoms in the primitive cell, and didn't keep that symmetry."]}, "run_times": {"this_property": ["Our DFT code, r²SCAN+U single point with Bader charges (28 atoms, 192 k-points, spin-polarised): 2.9 min on 16 vCPUs (AMD EPYC)."]}}